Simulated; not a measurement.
{"formula": "Ti2Ta3Al3", "space_group": "Pmmm", "property": "electric field gradients and quadrupole couplings", "method": {"name": "r²SCAN", "program": "dft", "known_error": "In our tests on 74 crystals, 83 quadrupole couplings of various elements lay typically 10% from the measured ones, and within 25% four times in five, though small ones can be far off."}, "notes": ["The gradients are for atoms at rest. Vzz is the tensor's principal value of largest size. A coupling is the size of eQVzz/h, for the isotope's tabulated quadrupole moment Q (Stone, IAEA, INDC(NDS)-0833, 2021). A site's number counts its element's sites in the structure's order.", "Spin–orbit coupling is left out, which can move the gradients at and beside Ta. In our tests it moved some heavy elements' by next to nothing, and Bi's in Bi₂Se₃ by over half."], "caution": "Some of these results are doubtful; see the notes after them.", "values": {"sites": {"Ti": {"Vzz_1e21_V_per_m2": -3.41, "asymmetry": 0.86, "isotope": "49Ti", "quadrupole_coupling_size_MHz": 20.3, "highest_NQR_line_MHz": 4.01}, "Ta1": {"Vzz_1e21_V_per_m2": -31.2, "asymmetry": 0.19, "isotope": "181Ta", "quadrupole_coupling_size_MHz": 2393, "highest_NQR_line_MHz": 511}, "Ta2": {"Vzz_1e21_V_per_m2": -8.4, "asymmetry": 0.6, "isotope": "181Ta", "quadrupole_coupling_size_MHz": 644, "highest_NQR_line_MHz": 133}, "Al1": {"Vzz_1e21_V_per_m2": 0.41, "asymmetry": 0.97, "isotope": "27Al", "quadrupole_coupling_size_MHz": 1.45, "highest_NQR_line_MHz": 0.385}, "Al2": {"Vzz_1e21_V_per_m2": -2.44, "asymmetry": 0.33, "Vzz_axis": "along c", "isotope": "27Al", "quadrupole_coupling_size_MHz": 8.65, "highest_NQR_line_MHz": 2.54}, "Al3": {"Vzz_1e21_V_per_m2": -2.38, "asymmetry": 0.17, "Vzz_axis": "along c", "isotope": "27Al", "quadrupole_coupling_size_MHz": 8.43, "highest_NQR_line_MHz": 2.52}}}, "structure": {"cell": {"a": 3.797, "b": 4.161, "c": 8.459}, "sites": [["Ti", "2q", 0, 0, 0.2532], ["Ta", "1e", 0, 0.5, 0], ["Ta", "2t", 0.5, 0.5, 0.2513], ["Al", "1b", 0.5, 0, 0], ["Al", "1d", 0.5, 0, 0.5], ["Al", "1g", 0, 0.5, 0.5]], "relaxed_in": "r²SCAN", "starting_structure": "a calculated one from the Alexandria database"}, "ground_state": {"method": "r²SCAN", "program": "dft", "energy_above_hull_meV_per_atom": 78, "magnetic_order": "none"}, "notes_on_the_results": {"notes": ["By Löwdin's projections, Al1's p orbital along the axis of Vzz holds 0.84 electrons, and the two across it 0.88 each on average; Al2's p orbital along the axis of Vzz holds 0.98 electrons, and the two across it 0.77 each on average; Al3's p orbital along the axis of Vzz holds 0.96 electrons, and the two across it 0.75 each on average. These counts move charge from anions to cations, so they compare only between sites with like neighbours, and to about 0.03 electron. In our tests such counts followed large changes of a gradient, but not always those of about 10%.", "At Ti, Ta1 and Ta2, a coarser mesh of k-points may change the gradient by up to a quarter, or by 0.04 × 10²¹ V/m² where it is small.", "Where the asymmetry is near 1, Vzz's sign and axis say little."]}, "run_times": {"this_property": ["r²SCAN single point with electric field gradients, 2 runs (8 atoms): 9 s (1,320 k-points) and 15 s (2,912 k-points) on 16 vCPUs (AMD EPYC).", "r²SCAN single point (8 atoms, 648 k-points): 19 s on 4 vCPUs (AMD EPYC).", "Together these used 7.7 vCPU-minutes."]}}